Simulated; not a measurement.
{"formula": "Fe2NiRh", "space_group": "Pmmm", "property": "magnetic ground state among collinear orders", "method": {"name": "r²SCAN", "program": "dft", "known_error": "On metals of V to Ni other than oxides and halides in our tests, it told rightly whether a magnet has a net moment or is an antiferromagnet in 82 of 96, made strong magnets' net moments 14% too large on average, and gave moments to 13 of 22 that have no magnetic order. Its competing phases and elements may have used any of our builds. Put on one zero, their energies agreed within 0.13 meV per atom in nine of ten, but about one magnetic run in fifty ended in another state."}, "notes": ["The moments are spins alone, and a site's is that within a sphere whose radius is about 0.4 of its atom's shortest bond.", "Moments that are too large can reverse the polarisation's sign, as they do in iron.", "r²SCAN puts the magnetic metals Cr, Fe and Co too low in energy beside many of their compounds, so one that has been made can seem unstable, most of all where that element is among its competing phases.", "In our tests r²SCAN made most magnetic metals' net moments too large, a few by over half. A weak moment can be several times too large, and even a large one may not be real."], "caution": "Some of these results are doubtful; see the notes after them.", "values": {"magnetic_order": "ferromagnetic", "kind_of_order_is_decided_in_this_method": true, "net_moment_μB_per_formula_unit": 8.01, "magnetisation_T": 1.87, "site_moments_μB": {"Fe": 3.25, "Ni": 0.91, "Rh": 0.88}, "spin_polarisation_at_fermi_level_percent": -71, "list_of_orders": [{"order": "parallel spins", "energy_meV_per_magnetic_atom": 0}, {"order": "spins opposed in none of the Fe–Fe pairs at 2.60 Å, none at 2.78 Å and all at 2.87 Å", "energy_meV_per_magnetic_atom": 38}, {"order": "spins opposed in all of the Fe–Fe pairs at 2.60 Å, all at 2.78 Å and all at 2.87 Å", "energy_meV_per_magnetic_atom": 70}, {"order": "spins opposed in all of the Fe–Fe pairs at 2.60 Å, none at 2.78 Å and all at 2.87 Å", "energy_meV_per_magnetic_atom": 75}]}, "structure": {"cell": {"a": 2.778, "b": 3.283, "c": 5.459}, "sites": [["Fe", "2q", 0, 0, 0.2382], ["Ni", "1f", 0.5, 0.5, 0], ["Rh", "1h", 0.5, 0.5, 0.5]], "relaxed_in": "r²SCAN", "starting_structure": "a calculated one from the Alexandria database"}, "ground_state": {"method": "r²SCAN", "program": "dft", "energy_above_hull_meV_per_atom": 83}, "notes_on_the_results": {"notes": ["By their coarse meshes of k-points, the list's energies can be several meV off.", "The polarisation is averaged over about 0.1 eV, and is negative since it favours the minority spin.", "This is the lowest state found from 23 collinear starts. The list's distances and energies, per Fe or Ni atom, are from rougher runs with fewer k-points, on the structure relaxed from parallel spins. With the two compared states relaxed and with the full k-points, the best other state of short period (spins opposed in all of the pairs at 2.60 Å, all at 2.78 Å and all at 2.87 Å) lies 65 meV per Fe or Ni atom higher. An order that turns over less often, as with two layers up and two down, or unevenly, as with one spin in four, lies closer to parallel spins, at +34 meV per Fe or Ni atom with the full k-points, but isn't counted as the best other state. The list leaves out further states, from +76 up.", "The ground state leaves out spin–orbit coupling, which is strong on Rh, and can change or remove the moments, and with them the order and any gap."]}}